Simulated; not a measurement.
{"formula": "As2Se3", "space_group": "C2/m", "property": "a dopant's or impurity's charge states, levels and formation energy", "of": {"defect": "interstitial F"}, "series": ["Guests between the atoms in As2Se3 (C2/m)", "F between the atoms in different crystals"], "results": {"r²SCAN+rVV10": {"method": {"name": "r²SCAN+rVV10 supercell at one k-point, searched from several starting structures in PBEsol, corrected for its size, and set against HSE06's band edges, with the energies of the states that are stable or nearly so from a larger supercell of 100 atoms at four k-points", "program": "VASP 6.6.1 for the supercells and the alignment of the band edges, and our DFT code for the host's permittivities, gap in HSE06 and competing phases, with our own scripts for the search, the relaxations and the size correction", "known_error": "As it's run here, against 10 measured levels of interstitials (all in Si or Ge), this method was 0.08 eV off on average, or 7% of the gap (18% at worst), where guessing mid-gap is 27% off. Any that it didn't find in the gap (2) count as at its edge. That passed our mark. For impurities of all sorts it missed our pass mark in Ge, since it lacked over a fifth of the levels and it often mistook the change from one guest to another: 29 levels were 24% of the gap off on average, and mostly too high. The tests of the method as it's run here weren't blind: the calculation, and our rules for which values count, were refined after results on those cases had been seen, though nothing was fitted to them. Formation energies were checked only for 8 interstitial 3d metals in Si, and were 0.43 eV (16%) from measured ones on average, and mostly too low.", "formation_energies": "They are VASP's, all raised by 0.04 eV, which is our DFT code's difference from it on single points at a charge of −1, each with its own elements. That is because VASP's PAW files here are lighter."}, "values": {"host_band_gap_in_HSE06_eV": 1.06, "stable_charges": [1, -1], "transition_levels": [{"charges": "+1/-1", "above_valence_band_eV": 0.39, "below_conduction_band_eV": 0.67}], "formation_energy_with_fermi_level_at_valence_band_top_eV": {"+1": 0.87, "0": 1.57, "-1": 1.65}, "formation_energy_with_fermi_level_in_mid_gap_eV": 1.12, "growth_for_these_energies": {"favours_the_defect": "most", "chemical_potentials_from_elements_at_0_K_eV": {"F": -2.97}, "in_equilibrium_with": ["elemental Se", "solid AsF₃ from the Materials Project"]}}, "bader_charges": {"method": "Bader's partition of r²SCAN+rVV10's density in our DFT code, on VASP's structures and spins, in units of e. They are usually much smaller than formal charges.", "by_the_cell's_charge": {"+1": {"guest": -0.73, "nearest_neighbours": [{"element": "As", "count": 1, "mean_charge": 0.98, "in_the_perfect_crystal": 0.53}]}, "−1": {"guest": -0.75, "nearest_neighbours": [{"element": "As", "count": 1, "mean_charge": 0.93}]}}}, "second_code": {"method": "Our DFT code repeated the stable states in r²SCAN+rVV10 as single points on VASP's structures and spins, with its own PAW files and its own energies of the elements. It then searched each for a lower electronic state, with the spin free and the atoms held. The structures, the band edges, any change in a larger supercell and any hydrogen-like estimate are taken from the first calculation, so those aren't checked.", "levels_above_valence_band": {"(+1/−1)": {"VASP_eV": 0.39, "dft_eV": 0.4, "difference_as_percent_of_the_gap": 1.5}}, "formation_energy_from_the_elements_in_mid_gap": {"VASP_eV": -1.89, "dft_eV": -1.85, "difference_as_percent": 2.0}, "search_by_charge": {"+1": "It found no state more than 0.05 eV lower.", "−1": "It found no state more than 0.05 eV lower."}}}, "HSE06": {"method": {"name": "HSE06 supercell at one k-point, with the atoms relaxed from where r²SCAN+rVV10 left them after a search in PBEsol, and corrected for its size, with r²SCAN+rVV10's changes of energy in a larger supercell of 100 atoms at four k-points", "program": "Our DFT code, after the semilocal runs in VASP 6.6.1, with our own scripts for the search, the relaxations and the size correction", "known_error": "As it's run here, against 9 measured levels of interstitials (all in Si or Ge), this method was 0.13 eV off on average, or 12% of the gap (28% at worst), where guessing mid-gap is 26% off. Any that it didn't find in the gap (2) count as at its edge. That missed our pass mark, since it lacked over a fifth of the levels. It gave no value for 1 more. For impurities of all sorts it missed our pass mark in Ge, since it lacked over a fifth of the levels and it often mistook the change from one guest to another: 30 levels were 24% of the gap off on average, and mostly too high. The tests of the method as it's run here weren't blind: the calculation, and our rules for which values count, were refined after results on those cases had been seen, though nothing was fitted to them."}, "values": {"host_band_gap_eV": 1.02, "stable_charges": [1, -1], "transition_levels": [{"charges": "+1/-1", "above_valence_band_eV": 0.39, "below_conduction_band_eV": 0.63}]}}, "DD-RSH-CAM": {"method": {"name": "DD-RSH-CAM supercell at one k-point, with the atoms relaxed from where r²SCAN+rVV10 left them after a search in PBEsol, and corrected for its size, with r²SCAN+rVV10's changes of energy in a larger supercell of 100 atoms at four k-points", "program": "Our DFT code, after the semilocal runs in VASP 6.6.1, with our own scripts for the search, the relaxations and the size correction", "known_error": "As it's run here, against 9 measured levels of interstitials (all in Si or Ge), this method was 0.23 eV off on average, or 20% of the gap (54% at worst), and mostly too high, where guessing mid-gap is 26% off. Any that it didn't find in the gap (2) count as at its edge. That missed our pass mark, since it lacked over a fifth of the levels. It gave no value for 1 more. For impurities of all sorts it missed our pass mark in Ge, since it lacked over a fifth of the levels and it often mistook the change from one guest to another: 30 levels were 23% of the gap off on average, and mostly too high. The tests of the method as it's run here weren't blind: the calculation, and our rules for which values count, were refined after results on those cases had been seen, though nothing was fitted to them."}, "values": {"host_band_gap_eV": 0.94, "stable_charges": [1, -1], "transition_levels": [{"charges": "+1/-1", "above_valence_band_eV": 0.33, "below_conduction_band_eV": 0.6}]}}}, "formation_energy_from_the_elements_in_mid_gap": {"about": "The guest comes from its element at 0 K, and any atom that it replaces returns to its own, so no compound limits their chemical potentials. The Fermi level is in the middle of HSE06's gap, and each method has its own lowest charge there. The elements have r²SCAN's structures and magnetic orders in each method, but for weak moments and moves worth under 0.05 eV, and any change that r²SCAN found in a larger supercell is added in each. Unless it's noted otherwise, the r²SCAN and rev-vdW-DF2 values are VASP's, shifted by our DFT code's difference from it on single points in r²SCAN. The HSE06 value comes from the same code and supercells as its levels, with no dispersion forces. The rev-vdW-DF2 value comes from single points in VASP on r²SCAN's structures and spins, at each charge within 0.5 eV of the lowest in r²SCAN. HSE06's and rev-vdW-DF2's formation energies haven't been checked against measurements.", "r²SCAN+rVV10": {"program": "VASP, shifted towards our DFT code", "charge": -1, "energy_eV": -1.85}, "HSE06": {"program": "our DFT code", "charge": -1, "energy_eV": -1.67, "by_charge_with_fermi_level_at_valence_band_top_eV": {"+1": -1.93, "−1": -1.15}}, "rev-vdW-DF2": {"program": "VASP, shifted towards our DFT code", "charge": -1, "energy_eV": -1.79}, "agreement": {"on_the_sign": "they agree", "spread_eV": 0.18, "spread_as_percent_of_the_mean_size": 10}}, "explaining_quantities": {"about": "These are for the first supercell, and the charges that came out stable, except those whose energy is only an estimate. Each functional relaxes from the last one's structure, and stops once it's predicted to gain under 8 meV more (16 in r²SCAN, after its first step), so distances may be a few hundredths of an Å off its own minimum, or still the last one's. One k-point can split bonds that should be equal, by as much as 6% for a soft centre in a narrow gap, and so a splitting of that size doesn't show a real distortion. A guest's move off its site may be false too. Orbitals are Kohn–Sham ones at the supercell's one k-point, which misses the band edges, and count from that functional's own valence-band top with no correction for the cell's charge, so they aren't transition levels. The nearest atoms needn't all be bonded.", "host_band_edges_on_r²SCAN+rVV10's_structure_with_the_mean_potentials_aligned": {"r²SCAN+rVV10": {"valence_band_top_eV": 0.0, "conduction_band_bottom_eV": 0.74}, "HSE06": {"valence_band_top_eV": -0.15, "conduction_band_bottom_eV": 0.91}}, "host_static_permittivity_in_r²SCAN_principal_values": [13.2, 77.5, 100.7], "r²SCAN+rVV10": {"moments_and_shares": "within VASP's atomic spheres", "by_charge": {"+1": {"nearest_atoms_Å": {"As": [1.8, 3.11], "Se": [2.64, 3.12]}, "largest_move_of_a_host_atom_Å": 1.44, "the_cell's_moment_μB": 0, "highest_filled_orbital": {"eV": -0.21, "percent_on_the_guest": 0}, "lowest_empty_orbital": {"eV": 1.04, "percent_on_the_guest": 1}}, "-1": {"nearest_atoms_Å": {"As": [1.91, 2.34], "Se": [2.79, 2.79]}, "largest_move_of_a_host_atom_Å": 0.59, "the_cell's_moment_μB": 0, "highest_filled_orbital": {"eV": -0.14, "percent_on_the_guest": 4}, "lowest_empty_orbital": {"eV": 1.07, "percent_on_the_guest": 0}}}}, "HSE06": {"moments_and_shares": "Hirshfeld's and Voronoi's, in our DFT code", "by_charge": {"+1": {"nearest_atoms_Å": {"As": [1.77], "Se": [2.66, 3.1, 3.11]}, "largest_move_of_a_host_atom_Å": 1.47, "the_cell's_moment_μB": 0, "highest_filled_orbital": {"eV": -0.25, "percent_on_the_guest": 0}, "lowest_empty_orbital": {"eV": 1.41, "percent_on_the_guest": 1}}, "-1": {"nearest_atoms_Å": {"As": [1.8, 2.52], "Se": [2.82, 2.82]}, "largest_move_of_a_host_atom_Å": 0.65, "the_cell's_moment_μB": 0, "highest_filled_orbital": {"eV": -0.2, "percent_on_the_guest": 1}, "lowest_empty_orbital": {"eV": 1.47, "percent_on_the_guest": 0}}}}, "DD-RSH-CAM": {"moments_and_shares": "Hirshfeld's and Voronoi's, in our DFT code", "by_charge": {"+1": {"nearest_atoms_Å": {"As": [1.76], "Se": [2.66, 3.1, 3.11]}, "largest_move_of_a_host_atom_Å": 1.47, "the_cell's_moment_μB": 0, "highest_filled_orbital": {"percent_on_the_guest": 0}, "lowest_empty_orbital": {"eV": 1.32, "percent_on_the_guest": 1}}, "-1": {"nearest_atoms_Å": {"As": [1.79, 2.42], "Se": [2.83, 2.83]}, "largest_move_of_a_host_atom_Å": 0.63, "the_cell's_moment_μB": 0, "highest_filled_orbital": {"eV": -0.19, "percent_on_the_guest": 0}, "lowest_empty_orbital": {"eV": 1.39, "percent_on_the_guest": 0}}}}}, "structure": {"host": {"relaxed_in": "r²SCAN+rVV10", "relaxed_by": "our DFT code", "cell": {"a": 13.681, "b": 3.733, "c": 9.505, "beta": 94.74}, "sites": [["As", "4i", 0.1153, 0, 0.4327], ["As", "4i", 0.2954, 0, 0.8623], ["Se", "4i", 0.131, 0, 0.966], ["Se", "4i", 0.2728, 0, 0.3345], ["Se", "4i", 0.4666, 0, 0.7111]], "starting_structure": "a measured one from the Crystallography Open Database"}, "defect_in_r²SCAN+rVV10": {"supercell_vectors_Å": [[-0.808, 0.0, 9.471], [6.841, -9.333, 0.016], [6.841, 9.333, 0.016]], "the_16_nearest_atoms_from_the_guest_by_charge_Å": {"+1": [["As", 1.75, 0.02, -0.38], ["Se", -2.6, 0.03, 0.5], ["As", -0.43, -1.8, 2.5], ["Se", 2.27, -1.84, 1.11], ["As", -0.44, 1.84, 2.5], ["Se", 2.26, 1.87, 1.11], ["Se", -0.51, 1.81, -2.55], ["Se", -0.5, -1.79, -2.58], ["As", -2.77, 1.8, -1.72], ["As", -2.76, -1.81, -1.74], ["As", 1.2, -3.57, -0.37], ["Se", -1.07, -3.6, 0.45], ["As", 1.18, 3.61, -0.37], ["Se", -1.09, 3.64, 0.45], ["Se", 0.37, 0.03, 4.22], ["As", -1.15, 0.01, -4.36]], "-1": [["As", -1.39, 0.0, 1.31], ["As", 2.34, 0.0, 0.01], ["Se", 1.47, 1.94, -1.38], ["Se", 1.47, -1.94, -1.38], ["Se", -2.38, -1.84, -0.72], ["Se", -2.38, 1.84, -0.72], ["Se", -0.16, -1.77, 2.69], ["Se", -0.16, 1.77, 2.69], ["Se", -0.85, 0.0, -3.66], ["As", -3.13, 0.0, -2.61], ["As", -1.06, -3.69, 1.4], ["As", -1.05, 3.69, 1.4], ["As", 2.33, -3.73, 0.11], ["As", 2.33, 3.73, 0.12], ["Se", -3.68, 0.0, 2.68], ["Se", 3.54, 1.87, 2.35]]}}}, "notes": {"on all the methods": ["Charges from +1 to −1 were calculated, in a supercell of 50 atoms whose images lie 9.5 Å apart. There, at one mean-value k-point, away from Γ, VASP relaxed 67 defect structures with PBEsol, and then, with r²SCAN+rVV10, the best at each charge that the defect held. A relaxation stops, often at its first step in the second functional, once it is predicted to gain under 4 meV more in the first or 8 meV in the second (16 after its first step), and that gain is counted. One that runs out of steps may have up to 50 meV left. The size correction (after Kumagai and Oba) uses a static permittivity of 13 to 101 by axis. Of the structures in PBEsol, 36 began from random places, at charges of +1, 0 and −1, and four of these came to no usable end. Where PBEsol left other forms near the best there, the lowest few were relaxed in r²SCAN+rVV10 too. Last, four in PBEsol began from the best structure of a nearby charge. That stage, with its finds carried to nearby charges, lowered the first supercell's own state by 0.25 eV at +1. Since the first supercell's size can decide between close structures, four more of them, at charges of +1 and −1, were relaxed in r²SCAN+rVV10 in a larger one too. No clearly lower state came of that.", "Only its likeliest places and some random ones were calculated, so a lower one may have been missed.", "A guest that takes a host atom's site, and leaves that atom between the others, can count as this defect too, but the search often misses such forms. The values aren't compared with those of the two as separate defects, which may cost less.", "Only the nearest neighbours are listed, so longer bonds may be left out.", "Every value leaves out spin–orbit coupling, which in r²SCAN+rVV10 hardly changes the host's gap.", "The host was relaxed with its symmetry kept. On a coarser k-mesh that both codes took, VASP's gap with the supercell's PAW files differs from our DFT code's in HSE06 by −0.013 eV (−1.2%), and in DD-RSH-CAM by +0.009 eV (+0.9%).", "DD-RSH-CAM's share of exact exchange comes from the electronic permittivity in r²SCAN, and wasn't made self-consistent. Fitted to the screening in the random-phase approximation on r²SCAN's bands, its inverse range is 1.22 Å⁻¹.", "The search can still miss a lower structure. In 91 settled defects of a random sample, twelve further random starting structures at each charge that they held lowered the least energy at some Fermi level by over 0.1 eV in 11, in r²SCAN's first supercell. The median of those falls was 0.4 eV (17% of the gap), and the largest 1.9 eV. Counting unstable charges too, 27 of 424 states fell by over 0.1 eV. This record's values include no such further random structures.", "At a charge of +1, the stage with random starts replaced the search's earlier state, for a gain of under 0.5 eV. That earlier state may not have gone on to any larger supercell or hybrid, where it could be the lower. ", "To scale any error here, 0.1 eV is 9.4% of this crystal's gap in HSE06. The tests and other runs of ours that the methods' notes cite mostly used earlier builds of the programs."], "on r²SCAN+rVV10": ["Aligned by the mean electrostatic potential, HSE06's valence-band top lies 0.15 eV below r²SCAN+rVV10's, and its conduction-band bottom 0.17 eV above r²SCAN+rVV10's, whose gap is 0.74 eV with the supercell's settings. Unless it is said below, a deep level stays put while those edges move, so its depth changes by that edge's shift.", "With r²SCAN+rVV10, VASP also relaxed the states that are stable or nearly so in a larger supercell, of 100 atoms whose images lie 13.7 Å apart, and corrected them likewise. That changed their energies by +0.38 eV at +1, +0.17 eV at 0 and −0.03 eV at −1. In that cell they and the perfect crystal were last relaxed with four k-points in place of one, which by itself changed their energies by up to 0.02 eV, except that a state with a trapped or a widely spread carrier kept one, and takes that change from a state without it. The results include those changes, while the structures are the first cell's. Any other charge takes the change of the nearest one that was repeated. Counting from the valence-band top, the first cell alone gave (+1/−1) at 0.59 eV. A still larger cell might move (+1/−1) by up to as much again, either way.", "The level (+1/−1) takes more than one electron at once (negative U), and there the charge 0 lies 0.31 eV higher.", "At a charge of −1, it has 1 As at 1.91 Å. At a charge of +1, it has 1 As at 1.80 Å, and one Se atom has moved 1.4 Å away from it, and two Se have formed a bond of 2.31 Å.", "From its element at 0 K, whatever else that would form, it costs 2.97 eV less.", "F₂ is taken as no richer than at 1000 K and 1 bar, and all else is at 0 K.", "The chemical potentials rest on energies at 0 K in r²SCAN+rVV10, by our DFT code, of the elements, the host and any competing phases, each relaxed within its symmetry and searched for lower magnetic states in small cells. Those phases were picked from lists of known and predicted crystals by earlier calculations and learned potentials' estimates, so one may have been missed. Unmeasured cells that seem to be only the host with a little of the guest weren't counted.", "The potentials depend on a compound that is made of molecules, and is counted as a solid at 0 K. If it's a gas in a real growth, the defect's cost could differ by an eV or more."], "on HSE06": ["Our DFT code then relaxed the perfect cell and three of the defect's structures in HSE06, on the same lattice but without dispersion forces. The perfect cell's atoms moved by up to 0.04 Å, which gained 0.10 eV, and the defect's structures were given the same moves beforehand. The valence-band top and the gap of 1.02 eV are HSE06's by our DFT code for the crystal's own cell, whose atoms were relaxed likewise, but on a k-mesh and with its symmetry kept. That narrowed the gap by 0.04 eV.", "At each structure's end our DFT code searched for a lower electronic state, with the net spin free. The atoms were held in that search, so it can miss a state that is lower only once they have moved. For the states that count it found none more than 0.03 eV lower.", "With r²SCAN+rVV10, VASP also relaxed the states that are stable or nearly so in a larger supercell, of 100 atoms whose images lie 13.7 Å apart, and corrected them likewise. That changed their energies by +0.38 eV at +1, +0.17 eV at 0 and −0.03 eV at −1. In that cell they and the perfect crystal were last relaxed with four k-points in place of one, which by itself changed their energies by up to 0.02 eV, except that a state with a trapped or a widely spread carrier kept one, and takes that change from a state without it. HSE06 wasn't run in that cell, and its energies at those charges are given the same changes. A still larger cell might move a level by up to as much again, either way. Any other charge takes the change of the nearest one that was repeated.", "As the Fermi level rises through the gap, the defect's charge goes from +1 to −1. (+1/−1) lies 0.39 eV above the valence-band top and 0.63 eV below the conduction-band bottom. It takes more than one electron at once (negative U), and there the charge 0 lies 0.18 eV higher.", "Counting from the valence-band top, the study from r²SCAN+rVV10's energies, in HSE06's gap of 1.06 eV on r²SCAN's structure, has (+1/−1) at 0.39 eV.", "At a charge of −1, it has 1 As at 1.80 Å. At a charge of +1, it has 1 As at 1.77 Å, and one Se atom has moved 1.5 Å away from it, and two Se have formed a bond of 2.31 Å.", "The defect's own relaxation in HSE06 gained 0.05 eV at +1, 0.04 eV at 0 and 0.11 eV at −1.", "The following capture's numbers are only for information, and aren't settled, since one of its two states isn't counted as stable. At a charge of 0 the defect can capture an electron from the conduction-band bottom, which frees 0.81 eV. The atoms then rearrange, by 18.7 amu^½ Å in mass-weighted distance, and give 0.23 eV to phonons, so the emission peaks at 0.57 eV. Of that relaxation, 0.08 eV is the correction for the cell's size, mostly for the ions' polarisation beyond it. The motion and its forces are only those within the cell. An atom moves by 1.5 Å or more, even to the nearest copy of the final structure. Any error in HSE06's gap passes into these energies. So this capture's relaxation may include a step from one well to another, which one pair of parabolas doesn't describe, and no phonon energy, Huang–Rhys factor, barrier or width is given. This capture is at the level (0/−1), 0.21 eV above the valence-band top and 0.81 eV below the conduction-band bottom. That isn't among the levels above, since the state at a charge of 0 misses being stable by 0.18 eV where it comes nearest. In that state, with one unpaired electron and 51% of the atoms' spin on two Se and one As, it has 1 As at 1.76 Å, and one As atom has moved 1.0 Å away from it."], "on DD-RSH-CAM": ["Our DFT code then relaxed the perfect cell and three of the defect's structures in DD-RSH-CAM, on the same lattice but without dispersion forces. The perfect cell's atoms moved by up to 0.04 Å, which gained 0.06 eV, and the defect's structures were given the same moves beforehand. The valence-band top and the gap of 0.94 eV are DD-RSH-CAM's by our DFT code for the crystal's own cell, whose atoms were relaxed likewise, but on a k-mesh and with its symmetry kept. That narrowed the gap by 0.02 eV. DD-RSH-CAM's share of exact exchange falls from 100% at short range to 6% at long range, which is the inverse of the crystal's electronic permittivity, and is half way between at 0.4 Å.", "At each structure's end our DFT code searched for a lower electronic state, with the net spin free. The atoms were held in that search, so it can miss a state that is lower only once they have moved. For the states that count it found none more than 0.03 eV lower.", "With r²SCAN+rVV10, VASP also relaxed the states that are stable or nearly so in a larger supercell, of 100 atoms whose images lie 13.7 Å apart, and corrected them likewise. That changed their energies by +0.38 eV at +1, +0.17 eV at 0 and −0.03 eV at −1. In that cell they and the perfect crystal were last relaxed with four k-points in place of one, which by itself changed their energies by up to 0.02 eV, except that a state with a trapped or a widely spread carrier kept one, and takes that change from a state without it. DD-RSH-CAM wasn't run in that cell, and its energies at those charges are given the same changes. A still larger cell might move a level by up to as much again, either way. Any other charge takes the change of the nearest one that was repeated.", "As the Fermi level rises through the gap, the defect's charge goes from +1 to −1. (+1/−1) lies 0.33 eV above the valence-band top and 0.60 eV below the conduction-band bottom. It takes more than one electron at once (negative U), and there the charge 0 lies 0.16 eV higher.", "Counting from the valence-band top, the study from r²SCAN+rVV10's energies, in HSE06's gap of 1.1 eV, has (+1/−1) at 0.39 eV. That puts (+1/−1) 0.67 eV below HSE06's conduction-band bottom.", "At a charge of −1, it has 1 As at 1.79 Å. At a charge of +1, it has 1 As at 1.76 Å, and one Se atom has moved 1.5 Å away from it, and two Se have formed a bond of 2.29 Å.", "The defect's own relaxation in DD-RSH-CAM gained 0.04 eV at +1, 0.04 eV at 0 and 0.11 eV at −1.", "The following capture's numbers are only for information, and aren't settled, since one of its two states isn't counted as stable. At a charge of 0 the defect can capture an electron from the conduction-band bottom, which frees 0.76 eV. The atoms then rearrange, by 17.3 amu^½ Å in mass-weighted distance, and give 0.22 eV to phonons, so the emission peaks at 0.54 eV. Of that relaxation, 0.07 eV is the correction for the cell's size, mostly for the ions' polarisation beyond it. The motion and its forces are only those within the cell. An atom moves by 1.5 Å or more, even to the nearest copy of the final structure. Any error in DD-RSH-CAM's gap passes into these energies. So this capture's relaxation probably includes a step from one well to another, which one pair of parabolas doesn't describe, and no phonon energy, Huang–Rhys factor, barrier or width is given. This capture is at the level (0/−1), 0.18 eV above the valence-band top and 0.76 eV below the conduction-band bottom. That isn't among the levels above, since the state at a charge of 0 misses being stable by 0.16 eV where it comes nearest. In that state, with one unpaired electron and 48% of the atoms' spin on two Se and one As, it has 1 As at 1.73 Å, and one As atom has moved 1.0 Å away from it."]}, "run_times": ["HSE06 single point, with a search for lower states, in our DFT code, 2 runs (50 to 51 atoms): 220 to 1,119 s each on 8 vCPUs (Intel Xeon).", "HSE06 relaxation, with a search for lower states, in our DFT code, 6 runs (50 to 51 atoms): 401 to 2,866 s each on 8 vCPUs (AMD EPYC, Intel Xeon).", "HSE06 band edges of the host in our DFT code, 2 runs (10 atoms): 165 to 214 s each on 16 vCPUs (Intel Xeon).", "HSE06 relaxation of the host's own cell in our DFT code (10 atoms): 69 s on 8 vCPUs (AMD EPYC).", "DD-RSH-CAM single point, with a search for lower states, in our DFT code, 2 runs (50 to 51 atoms): 260 to 739 s each on 8 vCPUs (AMD EPYC, Intel Xeon).", "DD-RSH-CAM relaxation, with a search for lower states, in our DFT code, 5 runs (50 to 51 atoms): 741 to 2,194 s each on 8 vCPUs (AMD EPYC, Intel Xeon).", "DD-RSH-CAM band edges of the host in our DFT code, 2 runs (10 atoms): 135 to 154 s each on 16 vCPUs (Intel Xeon).", "DD-RSH-CAM relaxation of the host's own cell in our DFT code (10 atoms): 66 s on 8 vCPUs (AMD EPYC).", "HSE06 single point of a reference in our DFT code (2 atoms): 5 s on 8 vCPUs (AMD EPYC).", "r²SCAN+rVV10 single point, with a search for lower states, in our DFT code, 3 runs (50 to 51 atoms): 80 to 120 s each on 8 vCPUs (Intel Xeon).", "r²SCAN+rVV10 single point of a reference in our DFT code (2 atoms): 4 s on 8 vCPUs (AMD EPYC)."]}